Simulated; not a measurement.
{"formula": "LiBePO4", "space_group": "R3", "property": "electric field gradients and quadrupole couplings", "method": {"name": "r²SCAN", "program": "dft", "known_error": "In our tests on 74 crystals, 83 quadrupole couplings of various elements lay typically 10% from the measured ones, and within 25% four times in five, though small ones can be far off."}, "notes": ["The gradients are for atoms at rest. Vzz is the tensor's principal value of largest size. A coupling is the size of eQVzz/h, for the isotope's tabulated quadrupole moment Q (Stone, IAEA, INDC(NDS)-0833, 2021). A site's number counts its element's sites in the structure's order.", "The remaining notes are on the crystal's structure and ground state.", "The gap in r²SCAN is typically 20 to 30% too narrow, by our tests."], "caution": "Some of these results are doubtful; see the notes after them.", "structure": {"cell": {"a": 12.862, "c": 8.535}, "sites": [["Li", "9b", 0.0147, 0.207, 0], ["Li", "9b", 0.1421, 0.6856, 0.1576], ["Be", "9b", 0.0048, 0.203, 0.6648], ["Be", "9b", 0.1389, 0.6863, 0.83], ["P", "9b", 0.019, 0.2148, 0.3313], ["P", "9b", 0.1337, 0.67, 0.4961], ["O", "9b", 0.001, 0.3495, 0.9975], ["O", "9b", 0.0075, 0.6554, 0.4978], ["O", "9b", 0.0605, 0.1956, 0.4931], ["O", "9b", 0.0915, 0.2123, 0.8069], ["O", "9b", 0.1027, 0.2184, 0.2], ["O", "9b", 0.1934, 0.1364, 0.987], ["O", "9b", 0.2072, 0.7513, 0.3603], ["O", "9b", 0.218, 0.1085, 0.3012]], "relaxed_in": "r²SCAN", "starting_structure": "a guess, made by putting other elements into another crystal's structure, and relaxing or resizing it with learned potentials"}, "values": {"sites": {"Li1": {"Vzz_1e21_V_per_m2": -0.084, "asymmetry": 0.79, "Vzz_axis": "at 77° to its shortest bond (to O)", "isotope": "7Li", "quadrupole_coupling_size_MHz": 0.082, "highest_NQR_line_MHz": 0.045}, "Li2": {"Vzz_1e21_V_per_m2": 0.067, "asymmetry": 0.57, "Vzz_axis": "at 50° to its shortest bond (to O)", "isotope": "7Li", "quadrupole_coupling_size_MHz": 0.065, "highest_NQR_line_MHz": 0.034}, "Be1": {"Vzz_1e21_V_per_m2": -0.107, "asymmetry": 0.92, "isotope": "9Be", "quadrupole_coupling_size_MHz": 0.137, "highest_NQR_line_MHz": 0.077}, "Be2": {"Vzz_1e21_V_per_m2": 0.117, "asymmetry": 0.75, "isotope": "9Be", "quadrupole_coupling_size_MHz": 0.15, "highest_NQR_line_MHz": 0.082}, "P1": {"Vzz_1e21_V_per_m2": 0.95, "asymmetry": 0.69}, "P2": {"Vzz_1e21_V_per_m2": -0.8, "asymmetry": 0.83}, "O1": {"Vzz_1e21_V_per_m2": 10.0, "asymmetry": 0.4, "isotope": "17O", "quadrupole_coupling_size_MHz": 6.2, "highest_NQR_line_MHz": 1.81}, "O2": {"Vzz_1e21_V_per_m2": 9.86, "asymmetry": 0.42, "isotope": "17O", "quadrupole_coupling_size_MHz": 6.1, "highest_NQR_line_MHz": 1.77}, "O3": {"Vzz_1e21_V_per_m2": 9.41, "asymmetry": 0.43, "isotope": "17O", "quadrupole_coupling_size_MHz": 5.83, "highest_NQR_line_MHz": 1.69}, "O4": {"Vzz_1e21_V_per_m2": 9.77, "asymmetry": 0.34, "isotope": "17O", "quadrupole_coupling_size_MHz": 6.04, "highest_NQR_line_MHz": 1.77}, "O5": {"Vzz_1e21_V_per_m2": 10.0, "asymmetry": 0.35, "isotope": "17O", "quadrupole_coupling_size_MHz": 6.21, "highest_NQR_line_MHz": 1.82}, "O6": {"Vzz_1e21_V_per_m2": 9.78, "asymmetry": 0.35, "isotope": "17O", "quadrupole_coupling_size_MHz": 6.06, "highest_NQR_line_MHz": 1.78}, "O7": {"Vzz_1e21_V_per_m2": 10.1, "asymmetry": 0.28, "isotope": "17O", "quadrupole_coupling_size_MHz": 6.25, "highest_NQR_line_MHz": 1.85}, "O8": {"Vzz_1e21_V_per_m2": 9.94, "asymmetry": 0.34, "isotope": "17O", "quadrupole_coupling_size_MHz": 6.15, "highest_NQR_line_MHz": 1.81}}}, "ground_state": {"method": "r²SCAN", "program": "dft", "energy_above_hull_meV_per_atom": 0, "magnetic_order": "none"}, "notes_on_the_results": {"notes": ["Where the asymmetry is near 1, Vzz's sign and axis say little."]}, "run_times": {"this_property": ["r²SCAN single point with electric field gradients (42 atoms, 5×5×5 k-mesh): 20 s on 16 vCPUs (Intel Xeon)."]}}